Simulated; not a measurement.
{"formula": "CuSc5Se8", "space_group": "F-43m", "property": "infrared spectrum", "method": {"name": "r²SCAN, from the harmonic vibrations at Γ and the Born charges", "program": "dft", "known_error": "In our tests of r²SCAN on 200 measured infrared and Raman lines of 41 crystals, half of the frequencies were within 1.6% and nine in ten within 7%, soft ones worst, but no intensity was compared with a measurement."}, "notes": ["By symmetry, the optical modes are 3A1 + 3E, seen in Raman spectra alone; 7T2, seen in both Raman and infrared spectra; and 3T1, seen in neither.", "Only a few kinds of bond are examined in naming a mode's motion, so it may also stretch others.", "The lines are at their harmonic, transverse frequencies. Stability away from Γ wasn't calculated. Intensities are areas, averaged over directions and for a mole of the formula as it's written. A relative one has the largest as 100, and is null where symmetry forbids the line. Only the main shares of the kinetic energy are given.", "The remaining notes are on the crystal's structure and ground state.", "r²SCAN puts Cu's and Ag's filled d levels too high, so such a compound's gap is typically 0.6 to 1.1 eV too narrow, and can close."], "values": {"infrared_active_lines": 7, "strongest_line_cm-1": 195, "its_intensity_km_per_mol": 3780, "total_intensity_km_per_mol": 6231, "highest_polar_longitudinal_frequency_cm-1": 308, "lines": [{"frequency_cm-1": 71, "symmetry": "T1", "relative_intensity": null, "raman_active": false, "kinetic_energy": "Se 71%, Sc 29%"}, {"frequency_cm-1": 84, "symmetry": "T2", "relative_intensity": 1, "raman_active": true, "kinetic_energy": "Se 53%, Cu 29%, Sc 18%"}, {"frequency_cm-1": 100, "symmetry": "T2", "relative_intensity": 0, "raman_active": true, "kinetic_energy": "Se 44%, Cu 39%, Sc 17%"}, {"frequency_cm-1": 110, "symmetry": "E", "relative_intensity": null, "raman_active": true, "kinetic_energy": "Se 66%, Sc 34%"}, {"frequency_cm-1": 118, "symmetry": "T1", "relative_intensity": null, "raman_active": false, "kinetic_energy": "Se 100%"}, {"frequency_cm-1": 123, "symmetry": "E", "relative_intensity": null, "raman_active": true, "kinetic_energy": "Se 100%"}, {"frequency_cm-1": 150, "symmetry": "T2", "relative_intensity": 0, "raman_active": true, "kinetic_energy": "Se 80%, Cu 15%"}, {"frequency_cm-1": 172, "symmetry": "T2", "relative_intensity": 0, "raman_active": true, "kinetic_energy": "Se 86%"}, {"frequency_cm-1": 187, "symmetry": "T1", "relative_intensity": null, "raman_active": false, "kinetic_energy": "Sc 71%, Se 29%", "motion": "stretches Sc–Se"}, {"frequency_cm-1": 190, "symmetry": "A1", "relative_intensity": null, "raman_active": true, "kinetic_energy": "Se 91%"}, {"frequency_cm-1": 195, "symmetry": "T2", "relative_intensity": 100, "raman_active": true, "kinetic_energy": "Sc 78%, Se 21%", "motion": "stretches Sc–Se"}, {"frequency_cm-1": 197, "symmetry": "E", "relative_intensity": null, "raman_active": true, "kinetic_energy": "Sc 66%, Se 34%", "motion": "stretches Sc–Se"}, {"frequency_cm-1": 221, "symmetry": "A1", "relative_intensity": null, "raman_active": true, "kinetic_energy": "Se 99%"}, {"frequency_cm-1": 265, "symmetry": "T2", "relative_intensity": 62, "raman_active": true, "kinetic_energy": "Sc 66%, Se 34%", "motion": "stretches Sc–Se"}, {"frequency_cm-1": 290, "symmetry": "T2", "relative_intensity": 0, "raman_active": true, "kinetic_energy": "Sc 88%", "motion": "stretches Sc–Se"}, {"frequency_cm-1": 302, "symmetry": "A1", "relative_intensity": null, "raman_active": true, "kinetic_energy": "Sc 90%", "motion": "stretches Sc–Se"}]}, "structure": {"cell": {"a": 11.087}, "sites": [["Cu", "4a", 0, 0, 0], ["Sc", "4c", 0.25, 0.25, 0.25], ["Sc", "16e", 0.6307, 0.6307, 0.6307], ["Se", "16e", 0.3832, 0.3832, 0.3832], ["Se", "16e", 0.8719, 0.8719, 0.8719]], "relaxed_in": "r²SCAN", "starting_structure": "a calculated one from the Alexandria database"}, "ground_state": {"method": "r²SCAN", "program": "dft", "energy_above_hull_meV_per_atom": 49, "magnetic_order": "none"}, "notes_on_the_results": {"notes": ["The Born charges, as means over directions and each element's atoms, are 1.21 for Cu, 3.62 for Sc and −2.41 for Se. A line's dipole needn't follow from the mean Born charges, since their principal values run from 3.16 to 4.62 for Sc and from −3.39 to −2.13 for Se. A flat surface's strongest phonon polariton, at which the permittivity is −1, lies at 302 cm⁻¹, and most of its motion is that of lines of higher frequency than the one at 195 cm⁻¹."]}, "run_times": {"this_property": ["r²SCAN DFPT Γ-point phonons, permittivity and Born charges with their ground state (14 atoms, 4×4×4 k-mesh, further k-points of its own for the field's response): 37 s on 16 vCPUs (AMD EPYC)."]}}